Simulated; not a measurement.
{"formula": "C16H10FNOS", "space_group": "P-1", "property": "Bader charges", "method": {"name": "r²SCAN+rVV10, with Bader's analysis of the density", "program": "our DFT code", "known_error": "In our tests on over 100 crystals, our DFT code's and VASP's mean charges of an element differed by 0.01 e in the median, and by about 0.3 e at most, in perchlorates, where our DFT code's match a calculation with all the electrons."}, "notes": ["Sites are numbered by element in the order of the structure's list, and are given only where an element's atoms differ by 0.05 e or more.", "A Bader charge is not an oxidation state: in a salt it's usually smaller, and in an alloy it also counts how the atoms share the space.", "Our own script averages the atoms' charges, and gives any maximum of the density on a bond between two like atoms of a non-metal or metalloid to those atoms.", "The remaining notes are on the crystal's structure and ground state.", "In a crystal of molecules, the gap in r²SCAN+rVV10 was typically 35 to 45% narrower than by G₀W₀ in our tests."], "values": {"mean_charges_e": {"C": 0.11, "H": 0.09, "O": -1.17, "N": -1.26, "S": 0.58, "F": -0.7}, "charges_of_unlike_sites_e": {"C1": -0.03, "C2": -0.03, "C3": 0.94, "C4": 0.01, "C5": -0.03, "C6": -0.05, "C7": -0.02, "C8": 0.02, "C9": -0.19, "C10": 0.44, "C11": 0.01, "C12": 0.02, "C13": -0.01, "C14": -0.05, "C15": -0.03, "C16": 0.69, "H1": 0.1, "H2": 0.1, "H3": 0.07, "H4": 0.08, "H5": 0.07, "H6": 0.13, "H7": 0.11, "H8": 0.08, "H9": 0.06, "H10": 0.06}, "mean_basin_volumes_Å3": {"C": 10.7, "H": 6.3, "O": 16.7, "N": 22.7, "S": 23.6, "F": 15.9}}, "structure": {"cell": {"a": 8.699, "b": 8.951, "c": 9.411, "alpha": 86.97, "beta": 75.43, "gamma": 66.29}, "sites": [["C", "2i", 0.033, 0.0985, 0.3017], ["C", "2i", 0.047, 0.1681, 0.4249], ["C", "2i", 0.0978, 0.6784, 0.5063], ["C", "2i", 0.1038, 0.6107, 0.3676], ["C", "2i", 0.1625, 0.9532, 0.2339], ["C", "2i", 0.1947, 0.0897, 0.4785], ["C", "2i", 0.2113, 0.5331, 0.0406], ["C", "2i", 0.2137, 0.481, 0.9035], ["C", "2i", 0.2458, 0.4824, 0.2937], ["C", "2i", 0.2565, 0.3166, 0.879], ["C", "2i", 0.2546, 0.4214, 0.1488], ["C", "2i", 0.2985, 0.2022, 0.983], ["C", "2i", 0.2994, 0.2558, 0.1181], ["C", "2i", 0.3086, 0.8753, 0.2882], ["C", "2i", 0.3251, 0.9444, 0.4097], ["C", "2i", 0.427, 0.7365, 0.7665], ["H", "2i", -0.0045, 0.662, 0.3181], ["H", "2i", 0.0814, 0.8411, 0.7394], ["H", "2i", 0.1509, 0.9023, 0.1372], ["H", "2i", 0.2092, 0.1401, 0.5737], ["H", "2i", 0.1791, 0.6611, 0.0624], ["H", "2i", 0.1846, 0.5641, 0.8166], ["H", "2i", 0.3282, 0.0753, 0.958], ["H", "2i", 0.3319, 0.1685, 0.2012], ["H", "2i", 0.4091, 0.7605, 0.2363], ["H", "2i", 0.4393, 0.8843, 0.4513], ["O", "2i", 0.2191, 0.6068, 0.5651], ["N", "2i", 0.3087, 0.8316, 0.849], ["S", "2i", 0.4244, 0.3958, 0.3745], ["F", "2i", 0.2603, 0.2642, 0.7456]], "relaxed_in": "r²SCAN+rVV10", "starting_structure": "a measured one from the Crystallography Open Database"}, "ground_state": {"method": "r²SCAN+rVV10", "program": "our DFT code", "energy_above_hull_meV_per_atom": 300, "magnetic_order": "none"}, "notes_on_the_results": {"notes": ["The basins leave out 4% of the cell, where the density is under 0.001 electrons per bohr³.", "The remaining notes are on the crystal's structure and ground state.", "Its volume ends 9% smaller than in the measured structure from which it began. The calculation leaves out thermal and zero-point expansion."]}, "run_times": {"this_property": ["Our DFT code, r²SCAN+rVV10 single point with Bader charges (60 atoms, 75 k-points): 44 s on 16 vCPUs (AMD EPYC)."]}}